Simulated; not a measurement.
{"guest": "F", "face": "NiAl(100)", "about": "F on the face and between the atoms under it. That bears on whether it gathers at the face of a growing film of NiAl, or is buried in it. The face was cut from the crystal with a = 2.88 Å, with Al outermost.", "coverage": "3 F atoms in the cell, or 4.5 on each nm². One goes under the face while the others stay on their sites.", "method": "Plane-wave PAW DFT in VASP 6.6.1, with its usual datasets at 450 eV. rev-vdW-DF2 made the structures, from the proposals of the learned potential PET-MAD. RPBE, BEEF-vdW and r²SCAN+rVV10 are single points on those, with all lengths scaled to each one's own lattice. The face is an ideal one, in a small cell with no other defect, and energies are electronic unless they say otherwise. The slab is Al40Ni32, 11.5 Å thick with its lowest 24 atoms held, in a cell of 0.66 nm² by 25 Å. Its k-mesh is 3×3 for structures and 4×4 shifted for energies, which are extrapolated from a Gaussian smearing of 0.2 eV, and have a dipole correction. The slab's runs have no spin, and each state was tested for a magnet from one start in rev-vdW-DF2. Against rev-vdW-DF2's, lengths are +1.3% in RPBE, +0.7% in BEEF-vdW, -0.7% in r²SCAN+rVV10. A depth is measured from the surface that a ball of radius 4 Å traces as it rolls over the film's nuclei. An atom is on the face where that is negative, shallow down to 2.15 Å, and deep from there to 4.3 Å.", "search": "PET-MAD relaxed 64 layers on the lone atom's sites, and DFT 3 of them. The layer is the lowest whose atoms all stay apart and on the face. The atom that goes under is PET-MAD's most weakly bound, among those whose removal moves no other by over 0.9 Å, if there are any. PET-MAD relaxed 192 starts of that atom, on the face and under it, and found 19 minima that leave the other atoms on their sites. DFT relaxed the lowest few of each zone, and also started in up to three shallow holes where PET-MAD has no minimum. A zone's state is the lowest that ended there. Any structure in which whole planes of the film had slid was set aside, even if lower, since these values are for the unfaulted film. PET-MAD then tried 96 bands between near minima, and 48 pushes of the atom. A top is the highest saddle that DFT converged on the lowest route that was found between two states, and was followed down on both sides. A route may begin at any site on the face whose depth is less than −0.8 Å, since moves along the face are taken to be easier. A lower state or route may exist, and a hop this near the face needn't have the bulk's barrier. Last, as a test, each buried state with a film atom over 0.6 Å off its clean site was shaken at random, by about 0.08 Å an atom, and relaxed again. One such shake can miss an unstable state.", "known_errors": ["Our check against measurements, mostly quoted ones, had only lone atoms in pure metals, with no halogen and only two on a lattice site. It added the interstitials' zero-point energies. For the deepest H's energy against the enthalpy of solution in the bulk, in 14 cases (H), rev-vdW-DF2 was off by a mean 0.11 eV (24% of their mean size), and by 21% in the changes between them, which met our mark. The first figure is 42% in RPBE, 52% in BEEF-vdW and 23% in r²SCAN+rVV10. For the face's state against the deepest, beside the enthalpy of segregation, in 15 cases (C, S, Si and H), rev-vdW-DF2 was off by a mean 0.29 eV (23% of their mean size), and by 56% in the changes between them, which missed our mark. The first figure is 25% in RPBE, 25% in BEEF-vdW and 30% in r²SCAN+rVV10. Those on a lattice site were off by 0.70 eV (50%) and 0.75 eV (79%), against measurements that we had marked beforehand as weak.", "For the barriers against measured ones, most of which are of diffusion in the bulk and were set beside the inner hop's, in 15 cases (C, H, N and O), rev-vdW-DF2 was off by a mean 0.24 eV (18% of their mean size), and by 34% in the changes between them, which missed our mark. The first figure is 17% in RPBE, 19% in BEEF-vdW and 19% in r²SCAN+rVV10.", "In random samples, the differences between a case's states and tops moved by a mean 0.01 eV (1% of their mean size) and at most 0.10 eV, in 174 cases, with two more k-points each way in rev-vdW-DF2. Lone atoms' formation energies then moved by a mean 0.01 eV (1% of their mean size) and at most 0.14 eV, in 171 cases. The Bader charges' grid wasn't tested.", "Our DFT code, a second code with its own datasets, differed on the energies between states and tops by a mean 0.02 eV (1% of their mean size) and at most 0.14 eV, in 122 cases, and in r²SCAN+rVV10 by a mean 0.02 eV (1% of their mean size) and at most 0.15 eV, in 122 cases. It didn't repeat the formation energies.", "On lattice sites, a larger slab moved those differences in rev-vdW-DF2 by a mean 0.11 eV (13% of their mean size) and at most 0.53 eV, in 18 cases, and the formation energies by a mean 0.09 eV (5% of their mean size) and at most 0.59 eV, in 20 cases.", "Between the atoms, a larger slab moved those differences in rev-vdW-DF2 by a mean 0.08 eV (4% of their mean size) and at most 0.37 eV, in 9 cases, and the formation energies by a mean 0.05 eV (4% of their mean size) and at most 0.20 eV, in 9 cases.", "With three times the starts, on the same potential, 1 of 119 states and 1 of 15 tops were new or over 0.05 eV lower."], "states": {"on the face": {"mean_formation_energy_eV": {"from": "HF less ½ H2, in the gas", "rev-vdW-DF2": -2.09, "RPBE": -1.87, "BEEF-vdW": -2.12, "r²SCAN+rVV10": -2.24, "range": "0.37 eV, 18% of their mean size", "signs": "agree"}, "in_rev-vdW-DF2": {"depth_Å": -1.56, "height_over_the_clean_face's_outermost_atoms_Å": 1.37, "nearest_neighbours_Å": {"Al": [1.89, 1.91]}, "nearest_other_guest_Å": 3.2, "bader_charge_e": -0.95, "largest_move_of_a_film_atom_Å": 0.17, "strain_energy_of_the_film_without_its_guests_on_the_structures_mesh_eV": 0.18, "wavenumbers_cm-1": "148 200 381", "it_and_its_neighbours_Å": "F 0.00 0.00 1.37; Al -0.94 0.96 0.03; Al 0.98 -0.94 0.02; F 1.03 2.99 1.83; F -3.05 3.11 1.86"}}, "shallow": {"energy_over_that_on_the_face_eV": {"rev-vdW-DF2": 3.62, "RPBE": 3.86, "BEEF-vdW": 3.84, "r²SCAN+rVV10": 4.02, "range": "0.40 eV, 10% of their mean size", "signs": "agree"}, "in_rev-vdW-DF2": {"depth_Å": 1.79, "height_over_the_clean_face's_outermost_atoms_Å": -2.03, "nearest_neighbours_Å": {"Al": [1.86, 1.87], "Ni": [2.1]}, "nearest_other_guest_Å": 4.56, "bader_charge_e": -1.01, "largest_move_of_a_film_atom_Å": 1.03, "strain_energy_of_the_film_without_its_guests_on_the_structures_mesh_eV": 1.59, "wavenumbers_cm-1": "160 325 356", "it_and_its_neighbours_Å": "F 0.00 0.00 -2.03; Al 0.76 -1.49 -2.85; Al -1.44 0.73 -2.96; Ni 1.28 0.68 -0.51; F 4.05 -0.53 1.69; F 0.83 -1.77 2.10"}}, "deep": {"energy_over_that_on_the_face_eV": {"rev-vdW-DF2": 4.58, "RPBE": 4.7, "BEEF-vdW": 4.71, "r²SCAN+rVV10": 5.02, "range": "0.44 eV, 9% of their mean size", "signs": "agree"}, "in_rev-vdW-DF2": {"depth_Å": 4.0, "height_over_the_clean_face's_outermost_atoms_Å": -4.14, "nearest_neighbours_Å": {"Al": [1.82, 1.84], "Ni": [2.03, 2.23]}, "nearest_other_guest_Å": 7.05, "bader_charge_e": -1.0, "largest_move_of_a_film_atom_Å": 0.54, "strain_energy_of_the_film_without_its_guests_on_the_structures_mesh_eV": 2.06, "wavenumbers_cm-1": "183 339 428", "it_and_its_neighbours_Å": "F 0.00 0.00 -4.14; Al 0.25 -0.80 -2.52; Al 0.24 -0.65 -5.85; Ni 0.23 2.01 -4.17; Ni -2.15 -0.62 -4.23; F -3.87 3.54 2.05; F 0.19 3.36 2.05"}}}, "barriers": {"rates": "By transition-state theory for one atom, at kT/h over the highest in free energy of the top and the two states, with no tunnelling or count of equivalent paths. Only that atom vibrates, harmonically and as in rev-vdW-DF2, with modes under 50 cm⁻¹ raised to that. At a top it has the two modes across its own motion.", "°C": [200, 300, 400], "from the face to the shallow state": {"route": "PET-MAD's route has 7 saddles, of which DFT tried the highest 4.", "inward": {"rev-vdW-DF2_zero_point_change_to_the_top_eV": -0.02, "rev-vdW-DF2_prefactor_at_300_°C_per_s": "5.8e+12"}, "outward": {"rev-vdW-DF2_zero_point_change_to_the_top_eV": -0.03, "rev-vdW-DF2_prefactor_at_300_°C_per_s": "8.4e+12"}}, "from the shallow state to the deep state": {"route": "PET-MAD's route has 3 saddles, of which DFT tried the highest 2.", "inward": {"barrier_eV": {"rev-vdW-DF2": 1.08, "RPBE": 0.97, "BEEF-vdW": 1.02, "r²SCAN+rVV10": 1.15, "range": "0.18 eV, 17% of their mean size"}, "rev-vdW-DF2_zero_point_change_to_the_top_eV": -0.01, "rev-vdW-DF2_prefactor_at_300_°C_per_s": "3.6e+12", "log10_rate_constant_per_s": {"rev-vdW-DF2": [1.1, 3.1, 4.5], "RPBE": [2.3, 4.1, 5.4], "BEEF-vdW": [1.8, 3.7, 5.0], "r²SCAN+rVV10": [0.3, 2.5, 4.0], "range": [2.0, 1.6, 1.4]}}, "outward": {"barrier_eV": {"rev-vdW-DF2": 0.12, "RPBE": 0.13, "BEEF-vdW": 0.14, "r²SCAN+rVV10": 0.15, "range": "0.03 eV, 22% of their mean size"}, "rev-vdW-DF2_zero_point_change_to_the_top_eV": -0.01, "rev-vdW-DF2_prefactor_at_300_°C_per_s": "4.5e+12", "log10_rate_constant_per_s": {"rev-vdW-DF2": [11.5, 11.7, 11.8], "RPBE": [11.4, 11.7, 11.8], "BEEF-vdW": [11.3, 11.5, 11.7], "r²SCAN+rVV10": [11.1, 11.4, 11.6], "range": [0.4, 0.3, 0.2]}}, "top_in_rev-vdW-DF2": {"depth_Å": 3.6, "height_over_the_clean_face's_outermost_atoms_Å": -3.82, "nearest_neighbours_Å": {"Al": [1.81, 2.13], "Ni": [2.01, 2.07]}, "nearest_other_guest_Å": 6.75, "bader_charge_e": -1.01, "largest_move_of_a_film_atom_Å": 0.49, "strain_energy_of_the_film_without_its_guests_on_the_structures_mesh_eV": 2.01, "wavenumbers_cm-1": "328 421", "it_and_its_neighbours_Å": "F 0.00 0.00 -3.82; Al -0.75 0.99 -2.50; Ni -0.76 -1.77 -4.37; Ni 1.79 0.90 -4.35; Al -0.63 0.76 -5.71; F 3.47 -3.33 2.02; F -0.57 -3.26 2.06"}, "minima_on_its_two_sides_in_rev-vdW-DF2": {"outer": {"is": "shallow", "depth_Å": 1.95, "eV_against_the_top_on_the_structures_mesh": -0.7}, "inner": {"is": "deep", "depth_Å": 4.0, "eV_against_the_top_on_the_structures_mesh": -0.13}}}}, "doubts": ["Some of these results are doubtful; see the notes after them."], "notes_on_the_results": {"doubts": ["The clean slab may be a magnet, as its test with spin gave no usable energy.", "The state on the face isn't the lowest that was found. A structure with a further guest on another site lies 0.07 eV lower, in rev-vdW-DF2 on the structures' mesh, and such structures weren't sought for themselves.", "The shallow state isn't the lowest that was found. A structure with a further guest on another site lies 0.10 eV lower, in rev-vdW-DF2 on the structures' mesh, and such structures weren't sought for themselves.", "The top before the shallow state has a minimum on its inner side that lies 0.10 eV under that side's state, so the barrier from there is that much higher."]}, "run_times": ["rev-vdW-DF2 single points on a crystal at several volumes in VASP (2 atoms): 381 s on 16 vCPUs (AMD EPYC).", "RPBE single points on a crystal at several volumes in VASP (2 atoms): 28 s on 16 vCPUs (AMD EPYC).", "BEEF-vdW single points on a crystal at several volumes in VASP (2 atoms): 385 s on 16 vCPUs (AMD EPYC).", "r²SCAN+rVV10 single points on a crystal at several volumes in VASP (2 atoms): 86 s on 16 vCPUs (AMD EPYC).", "a search with the learned potential PET-MAD, 12 runs (72 to 75 atoms): 12 to 3,456 s each on 16 vCPUs (AMD EPYC, Intel Xeon).", "rev-vdW-DF2 relaxation of a slab in VASP, with the learned potential PET-MAD choosing the steps, 24 runs (72 to 75 atoms): 341 to 4,493 s each on 16 vCPUs (AMD EPYC, Intel Xeon).", "rev-vdW-DF2 single point on a slab in VASP, with Bader's charges by critic2, 13 runs (72 to 75 atoms): 412 to 1,184 s each on 16 vCPUs (AMD EPYC, Intel Xeon).", "RPBE, BEEF-vdW and r²SCAN+rVV10 single points on a slab in VASP, 9 runs (72 to 75 atoms): 1,959 to 4,540 s each on 16 vCPUs (AMD EPYC, Intel Xeon).", "rev-vdW-DF2 test for spin in VASP (72 atoms): 5,121 s on 16 vCPUs (AMD EPYC).", "rev-vdW-DF2 test for spin, force constants of a guest, and single point without it in VASP, 8 runs (75 atoms): 1,774 to 3,224 s each on 16 vCPUs (AMD EPYC).", "rev-vdW-DF2 search for a saddle in VASP, with the learned potential PET-MAD choosing the steps, 15 runs (75 atoms): 901 to 2,908 s each on 16 vCPUs (AMD EPYC, Intel Xeon).", "rev-vdW-DF2 relaxations from a saddle's two sides in VASP, with the learned potential PET-MAD choosing the steps, 3 runs (75 atoms): 1,972 to 3,673 s each on 16 vCPUs (AMD EPYC).", "rev-vdW-DF2 band between two minima in VASP, with the learned potential PET-MAD choosing the steps, 2 runs (75 atoms): 8,250 to 10,404 s each on 32 vCPUs (AMD EPYC, Intel Xeon).", "rev-vdW-DF2 relaxation of a molecule, and its single points in four functionals, in VASP, 2 runs (2 atoms): 132 to 278 s each on 16 vCPUs (AMD EPYC, Intel Xeon)."]}